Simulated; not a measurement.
{"film": "amorphous InGaZnO₄ of low density (5.24 g/cm³)", "defect": "one H in an oxygen vacancy", "method": "Plane-wave PAW DFT in VASP 6.6.1, with the potentials In_d, Ga_d_GW, Zn, O and H, at 450 eV, in a periodic amorphous cell of about 72 metal atoms, made self-consistent at the one k-point (¼, ¼, ¼). Each run begins with a rough one in PBEsol, which in a charged cell gives a BRMIX warning, as it starts from neutral atoms. Every run is a single point at a structure that r²SCAN relaxed in our DFT code, in a cell that a learned potential had quenched. A defect's structure is a minimum from a search about one site. It needn't be the lowest there, nor its charge the stable one. The cell has one defect for about 100 O, and a uniform background cancels any charge. Its O are matched to the perfect film's by the least movement, which also names any vacant site, and a distance from the defect is from the nearest of that site and its H. r²SCAN and LAK are meta-GGAs, and HSE06 is a screened hybrid. A quadrupole coupling, as NMR sees it, is C_Q = eQV_zz/h, where V_zz is the largest principal value in size of the electric field gradient at the nucleus, with the atoms at rest and no spin. η is that tensor's asymmetry, from 0 to 1, and near 1 the sign of C_Q means little. Q is 2.85783 for ²H, −25.58 for ¹⁷O, 772 for ¹¹⁵In, 107 for ⁷¹Ga and 122 for ⁶⁷Zn, in mb (Pyykkö, Mol. Phys. 116, 1328, 2018), the last good to 8%. The cores are frozen, so their polarisation is left out. The atoms described are any H, any hydroxyl's O, the nearest metal to any H on metal and, where electrons are trapped, the nearby metal or pair of metals whose spheres gain most s electrons in r²SCAN. Beside an H, those must also match the metals that hold the electrons in our DFT code. If that leaves no O or no metal, the most changed one is added, which is that within 4 Å whose 1s level the defect moves most, up or down. In, Ga and Zn count as bonded to O within 2.65, 2.35 and 2.5 Å, and to H within 2.45, 2.2 and 2.25, and H to O within 1.3.", "film's_making": "The film is modelled by 8 cubic, periodic and stoichiometric cells of 168 atoms, with no surface and no hydrogen of their own. A learned potential cooled each from a melt, at 10 K/ps from 1,900 to 700 K, in a swollen box that it then released, which left it less dense, with wider voids. r²SCAN relaxed the cells to zero pressure, though a cube keeps a shear stress of about 1 GPa, and aged them: it put a vacancy (neutral, and +2) or a proton at each O, or a hydride beside each metal atom, relaxed, undid that and relaxed again, and kept any form that was over 0.04 eV lower with no O–O or metal–metal bond. A wider search can still find lower ones. A sputtered or ALD film isn't made so, and its structure may differ.", "known_errors": "Against PySCF's r²SCAN with all electrons in 11 small molecules, the gradients at In, Ga and Zn were on average 10 to 12% too small with the usual potentials, and 2 to 4% with semicore ones, which free the next s and p shells. With either they were about 4% too small at O, and 3% too large at H. In four cells of amorphous InGaZnO₄, semicore potentials raised In's by 10%, Ga's by 9% and Zn's by 4%. No value here is corrected for that. In five defects' cells with the usual potentials, a cutoff of 600 eV or four k-points moved an element's in r²SCAN by under 1% on average. No larger cell was tried, and no second code has repeated a film.", "lab_check": "Against seven measured couplings of Zn, Ga and O in crystalline oxides and hydroxides, r²SCAN's median miss was 20%, which misses our bar of 15%, LAK's 20% and HSE06's 18%. r²SCAN's were 20 to 26% too small at three Ga, 43% at the one Zn, and up to 17% too large at three O. With semicore potentials, which we tried afterwards, its median miss was 18%. We found none at In or H, or in a film.", "series": "Quadrupole couplings: single H atoms in oxygen vacancies in amorphous InGaZnO₄ of low density (5.24 g/cm³)", "cell": {"name": "cell 7, site 102", "atoms_with_no_defect": "In24 Ga24 Zn24 O96", "side_Å": 13.43, "film's_density_g/cm³": 5.24}, "charge": "+1", "hydrogen_is": "H on metal", "metals_about_the_vacant_site_in_the_perfect_film": "In2GaZn", "atoms_within_4_Å_of_the_defect_or_described_below,_by_their_numbers_in_this_cell,_xyz_in_Å": "the vacant site: -0.33 0.57 -1.07; H 167: 0.00 0.00 0.00; Ga 29: -0.48 1.43 0.54; Zn 49: -0.25 -1.42 -1.23; O 83: -2.04 -0.41 -1.48; O 106: 0.79 2.53 -0.34; O 138: 1.26 -0.45 -2.55; In 19: 1.67 1.67 -2.06; O 164: -0.05 1.36 2.34; O 158: -2.08 2.30 0.47; In 1: -2.67 0.65 -3.06; O 78: -1.82 2.57 -2.90; O 80: 1.45 -2.58 -0.95; O 107: -1.42 -2.78 -0.56; O 99: 1.06 1.79 -4.04; O 101: 0.46 -3.06 1.71; In 12: -3.21 -1.63 -0.20; Ga 26: 2.64 -1.60 -1.91; In 8: 1.91 1.70 2.71; Zn 63: 3.49 -1.02 0.88; O 89: 3.69 -0.46 -0.93; In 13: 0.76 -0.18 -4.67; O 109: -1.54 -0.08 -4.67; Ga 40: -1.24 -3.52 1.07; O 126: 3.09 0.04 2.40; Zn 64: -0.34 3.25 -3.95", "nuclei": [{"nucleus": "²H of atom 167", "is": "an H on metal", "neighbours_(and_how_many_O_each_metal_has)": "Ga at 1.60 Å (3 O), Zn at 1.90 Å (4 O); nearest O at 2.56 and 2.68 Å", "C_Q_MHz": {"r²SCAN": 0.082, "LAK": 0.085, "HSE06": 0.084}, "η": {"r²SCAN": 0.03, "LAK": 0.04, "HSE06": 0.04}}, {"nucleus": "¹⁷O of atom 107", "is": "the most changed O within 4 Å", "neighbours_(and_how_many_O_each_metal_has)": "Ga at 1.80 Å (4 O), Zn at 1.92 Å (4 O), In at 2.16 Å (5 O)", "from_the_defect_Å": 3.18, "in_the_perfect_film": "Ga at 1.82 Å (4 O), Zn at 1.88 Å (4 O), In at 2.16 Å (5 O)", "moved_from_there_Å": 0.57, "in_the_perfect_film_in_r²SCAN": {"C_Q_MHz": 3.87, "η": 0.54}, "C_Q_MHz": {"r²SCAN": -2.73, "LAK": -2.54, "HSE06": -2.81}, "η": {"r²SCAN": 0.76, "LAK": 0.68, "HSE06": 0.82}}, {"nucleus": "⁷¹Ga of atom 29", "is": "the nearest metal to an H on metal", "neighbours": "O at 1.83, 1.85 and 1.90 Å; H at 1.60 Å; nearest metal Zn at 3.13 Å", "from_the_defect_Å": 1.6, "in_the_perfect_film": "O at 1.82, 1.84, 1.87 and 1.89 Å; nearest metal Zn at 3.11 Å", "moved_from_there_Å": 0.32, "in_the_perfect_film_in_r²SCAN": {"C_Q_MHz": 19.3, "η": 0.15}, "C_Q_MHz": {"r²SCAN": -19.1, "LAK": -19.1, "HSE06": -19.8}, "η": {"r²SCAN": 0.8, "LAK": 0.79, "HSE06": 0.8}}], "other_atoms_within_4_Å": {"columns": "the atom (and its neighbours), its distance from the defect in Å, C_Q in MHz in the perfect film in r²SCAN, the same here in r²SCAN, LAK and HSE06, and η here in r²SCAN", "rows": ["Zn 49 (4 O and 1 H, was 4 O) 1.90 49.7 34.1 34.6 34.5 0.17", "O 83 (In2Zn) 2.01 -4.89 5.21 4.76 5.46 0.35", "O 106 (InGa2) 2.38 3.16 4.25 3.93 4.50 0.34", "O 138 (In2GaZn) 2.40 2.85 1.67 1.65 1.76 0.28", "In 19 (5 O, was 6 O) 2.49 -213 -279 -275 -294 0.17", "O 164 (InGaZn) 2.71 4.85 5.25 4.80 5.44 0.28", "O 158 (InGaZn) 2.90 5.24 5.23 4.97 5.39 0.36", "In 1 (4 O) 3.07 -350 -177 -175 -187 0.89", "O 78 (InGaZn) 3.09 4.84 5.25 4.82 5.50 0.52", "O 80 (Ga2Zn) 3.11 4.74 4.69 4.30 4.86 0.63", "O 99 (In2Zn2) 3.50 1.70 -1.19 -1.13 1.33 0.98", "O 101 (InGa2) 3.54 5.72 5.49 5.13 5.64 0.08", "In 12 (5 O) 3.60 203 -193 -191 -208 0.67", "Ga 26 (4 O) 3.63 -9.1 -14.0 -14.0 -14.7 0.99", "In 8 (4 O) 3.72 286 -249 -246 -265 0.93", "Zn 63 (3 O, was 4 O) 3.74 29.4 54.2 55.0 54.7 0.06", "O 89 (GaZn2) 3.83 4.85 4.85 4.44 5.05 0.35", "In 13 (6 O) 3.84 181 220 218 230 0.94", "O 109 (In3Zn) 3.86 3.10 2.43 2.22 2.61 0.51", "Ga 40 (4 O) 3.88 34.3 25.6 25.3 26.2 0.72", "O 126 (In2Zn) 3.92 5.17 5.09 4.67 5.36 0.65", "Zn 64 (5 O) 3.93 9.4 5.8 5.9 5.8 0.61"]}, "run_times": ["r²SCAN ground state, with core levels and field gradients, in VASP, 2 runs (168 atoms): 525 to 971 s each on 16 vCPUs (AMD EPYC).", "LAK ground state, with core levels and field gradients, in VASP (168 atoms): 1,449 s on 16 vCPUs (AMD EPYC).", "HSE06 ground state, with core levels and field gradients, in VASP (168 atoms): 3,116 s on 16 vCPUs (Intel Xeon)."]}